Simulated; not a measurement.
{"formula": "Ti2ON", "space_group": "P4/mmm", "property": "barrier to an atom's migration", "of": {"atom": "O", "mechanism": "interstitial", "path": "the easiest"}, "method": {"name": "a search for hops in the learned potential PET-OMat, which gave no path to be calculated in r²SCAN", "program": "UPET 0.3.1 and ASE 3.30", "known_error": "For self-interstitials in our tests, plain r²SCAN was within 0.06 eV of the measured barrier in four pure metals, and 0.8 eV above it in platinum."}, "notes": ["Within one search, any second potential only recalculates the energies, with no atom moved, and its figures aren't given here."], "caution": "Some of these results are doubtful; see the notes after them.", "structure": {"cell": {"a": 3, "c": 4.247}, "sites": [["Ti", "1a", 0, 0, 0], ["Ti", "1d", 0.5, 0.5, 0.5], ["O", "1b", 0, 0, 0.5], ["N", "1c", 0.5, 0.5, 0]], "relaxed_in": "r²SCAN", "starting_structure": "an ordered model of a disordered alloy, made by putting other elements into a structure from the Materials Project or the Crystallography Open Database and relaxing it with the learned potential PET-OMat"}, "values": {"barrier_eV": null}, "ground_state": {"method": "r²SCAN", "program": "dft", "energy_above_hull_meV_per_atom": 130, "magnetic_order": "antiferromagnetic", "kind_of_order_is_decided_in_this_method": false}, "notes_on_the_results": {"notes": ["No barrier is given, since the perfect crystal is unstable in the learned potential PET-OMat: relaxed from small random shifts, its atoms end up to 0.2 Å from their sites, and its energy falls by 11 meV per atom, which is too far for the search to follow hops between those sites. That rests on structures that the potential relaxed and DFT didn't.", "The remaining notes are on the crystal's structure and ground state.", "The magnetic order is undecided, since the lowest states are too close to rank with confidence. Only some starts reach its moments, and DFT often gives such a metal moments that the real one lacks, so this one's may not be real."]}, "run_times": {"this_property": ["The learned potential PET-OMat, relaxations and nudged elastic bands for an interstitial's hops, unfinished (65 atoms): 19 s on 16 vCPUs (Intel Xeon)."]}}